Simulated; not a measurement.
{"material": "amorphous SiO₂/largely crystalline HfO₂ with an oxide layer of 50% Sr and 50% Zr, at 10.9×10¹⁴ cations/cm²", "family": "thinner and thicker dipole layers between amorphous silica and largely crystalline hafnia", "design": {"dopant": "Zr", "codopant": "Sr", "share": 50, "cations": 12}, "added_cations_1e14_per_cm2": {"Sr": 5.44, "Zr": 5.44}, "method": "Learned potentials made this structure. NEP89 quenched the two films, and PET-MAD relaxed them, and then, with every mass set to 25 u, melted the middle of the stack at 5000 K, held it at 3200 K for 4.5 ps, cooled it to 1400 K in 9 ps and then to 100 K, and relaxed it. r²SCAN at 500 eV (PAW, Γ point, dipole correction) then relaxed it for up to 12 steps, towards 0.12 eV/Å. Atoms tagged 0 stayed where the potentials put them, and those tagged 2 moved as one body. The undoped stacks' and crystalline oxides' values were calculated beforehand in the DFT code, with the same PAW files. A threshold shift is the vacuum step of a blank, which is the same stack with a layer of HfO₂, less this stack's. The blank's layer has as many cations as this one. What HSE06 adds to the blank is taken from a blank with eight. No cell was tested for whether bonds still join the silica to the hafnia.", "check_against_measurements": "At this dose the method failed its check. With La, Al and Y, mean shifts from the blank were 0.37 V off, where predicting no shift gives 0.29, though the three came out in the measured order. From the stack with no layer, which wasn't the check's zero, they were 0.20 V off. The measured values were interpolated or scaled from other doses, and the other elements and quantities are unchecked at this one. Measured with Sr alone, in other stacks: the most negative of five caps of unknown dose (Kirsch et al., Applied Physics Letters, 2008), whose shifts were 0.25 to 0.6 V in size (Sivasubramani et al., VLSI Symposium 2007). No measured shift was compared for Zr.", "limits": "There is no silicon channel, gate metal or fixed charge, and the layer was put at the interface by hand. The potentials have no explicit long-range electrostatics. PET-MAD's energies favour large dipoles more than r²SCAN's do, so it probably exaggerates differences between layers. The slab's free faces can set its gap. The melt's height is fixed by an assumed volume for each oxide, which the added thickness mostly repeats.", "note": "This is one small glass. Its step scatters from glass to glass by 0.6 to 1.2 V, depending on the layer, so only the mean of many is a prediction. A state's shares are as the DFT code divides it among the atoms, and another division would give other shares.", "zero_of_the_shifts": "The blank only adds HfO₂ to HfO₂, which should shift nothing, yet its vacuum step lies 0.41 ± 0.05 V from that of the stack with no layer, for an unknown cause. So the zero of these shifts is unsure by about that much, and those from the blank were mostly more negative than the measured ones.", "threshold_shift_of_all_cells_V": {"mean": -0.906, "standard_error": 0.074, "cells": 127, "mean_from_the_stack_with_no_layer": -0.501}, "r2SCAN": {"vacuum_step_hafnia_less_silica_eV": -0.086, "slab_gap_eV": 3.921, "highest_filled_state_shares": {"Si": 0.0, "O": 0.95, "Hf": 0.01, "Zr": 0.03, "Sr": 0.01}, "lowest_empty_state_shares": {"Si": 0.28, "O": 0.69, "Hf": 0.0, "Zr": 0.01, "Sr": 0.03}, "threshold_shift_V": -1.885, "largest_force_left_eV_per_angstrom": 0.353, "dopants": {"Sr": {"effective_coordination_number": 4.81, "oxygen_bond_angstrom": 2.485, "share_of_its_oxygens_on_Si": 0.45, "share_of_its_oxygens_on_Hf": 0.48}, "Zr": {"effective_coordination_number": 5.5, "oxygen_bond_angstrom": 2.088, "share_of_its_oxygens_on_Si": 0.24, "share_of_its_oxygens_on_Hf": 0.64}}, "Si_O_Si_bridges": 41, "oxygens_on_one_Si": 13, "O_O_bonds": 0}, "structure_from_the_learned_potentials": {"cell_angstrom": [10.5, 10.5, 30.0], "elements": "Si O Si O O Si Si O Si O O O O Si O Si O O O O Si O Si O O Si Si Si O O O O Si O O Si O O O Si O O O Si O Si O O O O O O O Si Si O O O O O O O Si Si Si O Si O O Si O O O Hf O O O Hf Hf O Hf O O O O O O O O O O Hf O O O Hf O O O Hf O O O O O Hf O O O Hf O Hf O Hf Hf O Hf O O O O O Hf Hf O Hf Hf O O O Hf O Hf Hf O O Hf O O O Hf O Hf Hf O O O O O O O O Zr O O O Sr O O O O Zr Zr Sr O O Sr Sr O Zr Zr Sr Sr Zr", "tags": "000011000110111111111010000111101010110101001101010011001110000000001100122111212212122122211111112122112221221221221211122211112212211221222111111111111111111111111111111111", "positions_angstrom": [[4.75, 7.036, 8.452], [2.42, 5.132, 5.706], [0.911, 1.338, 5.971], [9.968, 1.146, 5.202], [0.316, 9.616, 11.639], [7.444, 5.732, 9.146], [4.015, 5.354, 6.084], [6.361, 6.863, 8.662], [9.177, 10.267, 5.635], [10.173, 8.454, 9.422], [3.305, 6.55, 15.375], [8.077, 5.046, 7.805], [2.298, 3.681, 12.556], [3.924, 0.832, 10.505], [6.822, 4.741, 10.302], [1.77, 10.07, 12.129], [2.962, 4.19, 10.099], [10.49, 6.323, 11.9], [4.295, 1.113, 8.973], [2.233, 8.619, 9.268], [1.627, 4.475, 9.297], [4.184, 5.686, 7.693], [3.383, 8.587, 10.444], [8.884, 2.545, 7.917], [4.571, 6.675, 5.296], [6.017, 2.934, 6.059], [1.333, 4.062, 6.3], [2.571, 7.65, 16.301], [2.701, 8.659, 11.946], [6.633, 0.868, 12.33], [4.502, 9.768, 10.629], [9.097, 10.41, 7.275], [10.213, 5.783, 10.489], [2.568, 8.235, 5.315], [4.295, 2.142, 11.45], [8.727, 3.839, 6.944], [9.309, 9.289, 19.05], [6.943, 1.182, 9.562], [7.56, 3.459, 5.854], [7.779, 10.256, 12.602], [10.188, 4.301, 6.307], [6.592, 6.558, 12.347], [1.618, 2.688, 5.465], [0.97, 7.788, 8.668], [1.044, 6.201, 9.196], [9.745, 9.654, 10.445], [4.386, 8.223, 7.392], [2.364, 0.564, 10.957], [6.209, 0.022, 7.311], [9.798, 0.646, 9.699], [0.701, 8.116, 7.133], [10.209, 9.089, 5.115], [0.185, 4.221, 10.069], [3.516, 3.658, 11.595], [6.171, 10.5, 5.681], [0.667, 1.459, 7.571], [8.819, 6.252, 9.848], [4.79, 4.588, 12.024], [4.171, 7.245, 9.965], [5.818, 1.536, 5.22], [7.659, 10.104, 5.105], [1.819, 3.884, 7.822], [4.148, 8.184, 5.769], [5.887, 1.155, 8.421], [1.2, 8.951, 5.829], [4.926, 4.071, 5.667], [9.696, 1.158, 8.161], [5.078, 9.391, 5.18], [7.278, 3.98, 12.81], [6.371, 5.049, 11.941], [1.77, 10.483, 5.841], [5.759, 2.565, 7.63], [3.77, 9.719, 19.953], [4.329, 2.396, 24.47], [0.329, 9.399, 22.882], [6.822, 4.193, 21.214], [1.331, 9.387, 18.957], [5.535, 9.203, 20.737], [6.995, 7.646, 23.368], [4.224, 4.169, 21.231], [4.332, 5.894, 24.469], [3.186, 0.646, 24.892], [1.475, 7.788, 21.228], [5.628, 7.644, 24.84], [2.436, 9.13, 15.689], [0.331, 5.898, 22.882], [5.58, 9.398, 22.884], [1.482, 4.071, 21.244], [0.376, 4.145, 24.837], [8.105, 2.396, 23.079], [8.108, 5.896, 23.077], [2.844, 4.045, 19.731], [6.594, 8.983, 19.071], [6.696, 5.537, 15.275], [4.288, 5.214, 19.002], [8.123, 4.154, 19.348], [9.42, 0.666, 20.905], [1.487, 0.644, 21.113], [8.436, 4.146, 24.89], [0.179, 5.885, 20.77], [5.577, 2.397, 22.883], [3.188, 7.647, 24.891], [9.492, 7.623, 20.934], [1.766, 5.918, 19.481], [0.326, 2.395, 22.879], [9.581, 2.395, 24.467], [3.185, 4.146, 24.895], [3.444, 7.711, 17.691], [5.627, 4.145, 24.839], [9.584, 9.395, 24.47], [6.315, 0.621, 21.086], [9.58, 5.895, 24.467], [0.379, 0.647, 24.839], [10.33, 2.616, 17.117], [1.744, 4.146, 23.366], [2.858, 9.397, 23.08], [2.632, 0.671, 19.135], [5.58, 5.895, 22.882], [3.423, 0.686, 17.37], [6.789, 7.559, 21.224], [1.289, 1.658, 15.814], [8.438, 0.648, 24.894], [4.331, 9.396, 24.469], [6.994, 0.646, 23.369], [9.486, 4.139, 20.914], [0.038, 9.495, 20.737], [5.449, 5.761, 20.685], [9.369, 2.519, 18.97], [2.855, 2.397, 23.081], [2.858, 5.895, 23.08], [5.546, 2.528, 20.772], [5.628, 0.648, 24.841], [1.744, 0.645, 23.365], [2.722, 7.793, 19.566], [0.874, 4.333, 16.974], [8.106, 9.396, 23.086], [1.746, 7.646, 23.366], [6.642, 2.771, 19.131], [8.437, 7.643, 24.894], [0.378, 7.647, 24.838], [6.994, 4.146, 23.366], [1.396, 2.418, 19.026], [3.018, 0.598, 15.449], [0.048, 2.318, 20.717], [9.986, 9.242, 15.149], [9.058, 0.705, 13.051], [9.53, 5.474, 14.989], [3.859, 2.158, 19.771], [8.827, 7.595, 17.25], [9.487, 5.853, 19.057], [7.302, 9.116, 13.592], [1.646, 0.235, 13.584], [10.252, 9.047, 17.157], [6.863, 5.887, 19.12], [6.693, 2.387, 15.169], [4.288, 7.428, 20.742], [5.307, 6.1, 17.056], [3.787, 2.392, 14.716], [9.506, 2.572, 15.226], [8.609, 4.149, 17.184], [1.0, 7.297, 16.78], [10.234, 0.674, 14.715], [8.123, 7.605, 19.394], [8.873, 7.288, 13.509], [4.707, 10.459, 14.411], [9.753, 0.55, 16.978], [7.768, 0.655, 18.745], [2.128, 4.207, 14.79], [8.322, 9.509, 11.184], [9.952, 5.788, 16.883], [5.464, 1.706, 13.868], [8.148, 2.414, 11.033], [5.104, 8.101, 13.574], [7.857, 4.054, 14.99]]}, "structure_after_r2SCAN": {"cell_angstrom": [10.5, 10.5, 30.0], "elements": "Si O Si O O Si Si O Si O O O O Si O Si O O O O Si O Si O O Si Si Si O O O O Si O O Si O O O Si O O O Si O Si O O O O O O O Si Si O O O O O O O Si Si Si O Si O O Si O O O Hf O O O Hf Hf O Hf O O O O O O O O O O Hf O O O Hf O O O Hf O O O O O Hf O O O Hf O Hf O Hf Hf O Hf O O O O O Hf Hf O Hf Hf O O O Hf O Hf Hf O O Hf O O O Hf O Hf Hf O O O O O O O O Zr O O O Sr O O O O Zr Zr Sr O O Sr Sr O Zr Zr Sr Sr Zr", "tags": "000011000110111111111010000111101010110101001101010011001110000000001100122111212212122122211111112122112221221221221211122211112212211221222111111111111111111111111111111111", "positions_angstrom": [[4.75, 7.036, 8.452], [2.42, 5.132, 5.706], [0.911, 1.338, 5.971], [9.968, 1.146, 5.202], [0.27, 9.503, 11.543], [7.419, 5.699, 9.148], [4.015, 5.354, 6.084], [6.361, 6.863, 8.662], [9.177, 10.267, 5.635], [10.128, 8.399, 9.351], [3.295, 6.766, 14.959], [8.077, 5.046, 7.805], [2.226, 3.642, 12.478], [3.898, 0.783, 10.48], [6.768, 4.664, 10.236], [1.715, 9.964, 12.029], [2.96, 4.161, 10.059], [10.555, 6.333, 11.852], [4.303, 1.082, 8.963], [2.228, 8.627, 9.235], [1.616, 4.476, 9.289], [4.184, 5.686, 7.693], [3.37, 8.559, 10.409], [8.884, 2.545, 7.917], [4.571, 6.675, 5.296], [6.017, 2.934, 6.059], [1.333, 4.062, 6.3], [2.467, 7.599, 16.045], [2.662, 8.577, 11.885], [6.539, 0.721, 12.142], [4.488, 9.73, 10.611], [9.097, 10.41, 7.275], [10.206, 5.766, 10.472], [2.568, 8.235, 5.315], [4.236, 2.092, 11.431], [8.727, 3.839, 6.944], [9.364, 9.006, 18.773], [6.987, 1.188, 9.514], [7.56, 3.459, 5.854], [7.681, 10.119, 12.453], [10.188, 4.301, 6.307], [6.629, 6.428, 12.273], [1.618, 2.688, 5.465], [0.97, 7.788, 8.668], [1.048, 6.192, 9.172], [9.682, 9.585, 10.373], [4.386, 8.223, 7.392], [2.33, 0.481, 10.884], [6.209, 0.022, 7.311], [9.792, 0.603, 9.682], [0.701, 8.116, 7.133], [10.209, 9.089, 5.115], [0.175, 4.21, 10.045], [3.474, 3.62, 11.558], [6.171, 10.5, 5.681], [0.667, 1.459, 7.571], [8.783, 6.2, 9.888], [4.732, 4.562, 11.977], [4.148, 7.214, 9.951], [5.818, 1.536, 5.22], [7.659, 10.104, 5.105], [1.819, 3.884, 7.822], [4.148, 8.184, 5.769], [5.887, 1.155, 8.421], [1.2, 8.951, 5.829], [4.926, 4.071, 5.667], [9.696, 1.158, 8.161], [5.078, 9.391, 5.18], [7.183, 3.807, 12.716], [6.333, 4.93, 11.878], [1.77, 10.483, 5.841], [5.759, 2.565, 7.63], [3.832, 9.453, 19.676], [4.396, 2.108, 24.188], [0.396, 9.112, 22.6], [6.873, 3.905, 20.932], [1.377, 9.112, 18.728], [5.589, 8.924, 20.453], [7.062, 7.358, 23.085], [4.285, 3.913, 20.919], [4.399, 5.606, 24.187], [3.253, 0.358, 24.61], [1.54, 7.507, 20.957], [5.695, 7.356, 24.557], [1.987, 9.121, 15.754], [0.398, 5.61, 22.599], [5.647, 9.11, 22.601], [1.555, 3.795, 20.951], [0.444, 3.858, 24.554], [8.172, 2.108, 22.796], [8.175, 5.608, 22.794], [2.915, 3.799, 19.437], [6.602, 8.64, 18.749], [6.421, 5.179, 15.21], [4.321, 5.044, 18.696], [8.142, 3.873, 19.131], [9.491, 0.388, 20.629], [1.551, 0.379, 20.84], [8.503, 3.858, 24.607], [0.237, 5.602, 20.501], [5.644, 2.109, 22.601], [3.255, 7.359, 24.609], [9.558, 7.35, 20.685], [1.801, 5.658, 19.198], [0.393, 2.107, 22.597], [9.648, 2.107, 24.184], [3.252, 3.859, 24.612], [3.384, 7.57, 17.396], [5.694, 3.857, 24.557], [9.651, 9.107, 24.188], [6.381, 0.329, 20.778], [9.648, 5.607, 24.184], [0.446, 0.359, 24.556], [10.339, 2.421, 16.908], [1.811, 3.858, 23.084], [2.925, 9.109, 22.797], [2.657, 0.404, 18.904], [5.647, 5.608, 22.6], [3.475, 0.502, 17.146], [6.864, 7.292, 20.942], [1.244, 1.588, 15.57], [8.505, 0.36, 24.612], [4.398, 9.108, 24.186], [7.061, 0.358, 23.086], [9.542, 3.868, 20.669], [0.092, 9.216, 20.472], [5.506, 5.495, 20.417], [9.388, 2.25, 18.736], [2.922, 2.109, 22.799], [2.926, 5.607, 22.797], [5.589, 2.231, 20.49], [5.695, 0.36, 24.559], [1.811, 0.357, 23.082], [2.765, 7.526, 19.327], [0.851, 4.136, 16.719], [8.173, 9.108, 22.803], [1.813, 7.358, 23.083], [6.683, 2.474, 18.862], [8.504, 7.355, 24.611], [0.446, 7.359, 24.555], [7.061, 3.858, 23.083], [1.429, 2.168, 18.744], [2.922, 0.489, 15.292], [0.109, 2.053, 20.452], [9.817, 9.051, 14.905], [8.968, 0.568, 12.871], [9.319, 5.244, 14.777], [3.892, 1.888, 19.518], [8.816, 7.34, 16.978], [9.521, 5.589, 18.809], [7.201, 9.0, 13.458], [1.572, 0.104, 13.473], [10.315, 8.806, 16.866], [6.923, 5.618, 18.874], [6.634, 2.074, 15.014], [4.355, 7.165, 20.47], [5.465, 6.327, 16.979], [3.753, 2.233, 14.551], [9.369, 2.31, 15.088], [8.582, 3.916, 16.986], [0.974, 6.971, 16.438], [10.165, 0.502, 14.551], [8.199, 7.327, 19.154], [8.843, 7.198, 13.419], [4.522, 10.236, 14.206], [9.875, 0.308, 16.763], [7.822, 0.361, 18.494], [2.304, 4.16, 14.725], [8.244, 9.371, 11.043], [9.885, 5.56, 16.643], [5.389, 1.469, 13.714], [8.197, 2.324, 11.066], [5.007, 7.924, 13.353], [7.717, 3.817, 14.914]]}, "run_times": ["melt and quench of 2 cells with the learned potential PET-MAD, 64 runs (174 atoms): 2,868 to 5,263 s each on 4 vCPUs (AMD EPYC, Intel Xeon).", "r²SCAN relaxation, 127 runs (174 atoms): 126 to 1,047 s each on 16 vCPUs (AMD EPYC, Intel Xeon).", "HSE06 single point, 4 runs (174 atoms): 421 to 773 s each on 16 vCPUs (AMD EPYC)."]}